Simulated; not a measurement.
{"formula": "C7H7ClN4", "space_group": "P2_1/c", "property": "band gap", "method": {"name": "HSE06, without phonons or spin–orbit coupling, but for the values that name the coupling", "program": "dft", "known_error": "In our tests on crystals of molecules or rare-gas atoms, HSE06's gap was 2 to 4.6 eV narrower than our G₀W₀'s and 3.8 narrower than one measured band gap, though 0.3 above one edge of absorption."}, "notes": ["Coordinates of k are in the reciprocal axes of the conventional cell."], "values": {"band_gap_eV": 5.2, "gap_type": "indirect", "valence_top_at": "zone-boundary point k = (0.5, 0, 0)", "conduction_bottom_at": "Γ", "least_direct_gap_eV": 5.25, "least_direct_gap_at": "Γ", "band_gap_with_spin_orbit_eV": 5.19}, "structure": {"cell": {"a": 7.69, "b": 15.72, "c": 6.699, "beta": 91.4}, "sites": [["C", "4e", 0.006, 0.1531, 0.1519], ["C", "4e", 0.181, 0.6639, 0.3438], ["C", "4e", 0.1965, 0.5095, 0.2579], ["C", "4e", 0.2985, 0.1324, 0.6546], ["C", "4e", 0.4028, 0.19, 0.7773], ["C", "4e", 0.4475, 0.5772, 0.2948], ["C", "4e", 0.4833, 0.0038, 0.7394], ["H", "4e", 0.0594, 0.0066, 0.7471], ["H", "4e", 0.159, 0.1472, 0.665], ["H", "4e", 0.2136, 0.7091, 0.2269], ["H", "4e", 0.2268, 0.6885, 0.4883], ["H", "4e", 0.336, 0.1398, 0.4993], ["H", "4e", 0.3945, 0.5367, 0.7833], ["H", "4e", 0.4677, 0.1298, 0.1711], ["N", "4e", 0.1546, 0.1444, 0.1477], ["N", "4e", 0.2694, 0.5836, 0.306], ["N", "4e", 0.325, 0.0446, 0.7184], ["N", "4e", 0.4875, 0.2352, 0.8738], ["Cl", "4e", 0.1409, 0.6205, 0.8394]], "relaxed_in": "r²SCAN+rVV10", "starting_structure": "a measured one from the Crystallography Open Database"}, "ground_state": {"method": "r²SCAN+rVV10", "program": "dft", "energy_above_hull_meV_per_atom": 325, "band_gap_eV": 4.22, "magnetic_order": "none"}, "notes_on_the_results": {"notes": ["The gap with spin–orbit coupling is HSE06's, less the 0.01 eV that the coupling takes from the gap in r²SCAN on this structure.", "The remaining notes are on the crystal's structure and ground state.", "Its volume ends 5% smaller than in the measured structure from which it began. The calculation leaves out thermal and zero-point expansion."]}, "run_times": {"this_property": ["HSE06 single point with band energies (76 atoms, 8 k-points, bands at 4 k-points): 41 s on 32 vCPUs (Intel Xeon).", "r²SCAN single point, 2 runs (76 atoms): 18 s (48 k-points) and 22 s (12 k-points) on 16 vCPUs.", "r²SCAN single point with band energies, 2 runs (76 atoms, 12 k-points): 15 s (bands at 10 k-points) and 63 s (bands at 28 k-points) on 16 vCPUs.", "r²SCAN+SOC single point with band energies (76 atoms, 12 k-points, with a search for the band edges over many further k-points): 41 s on 16 vCPUs (Intel Xeon).", "Together these used 64 vCPU-minutes.", "Of these, the runs added for a study of the band edges with spin–orbit coupling (methods run: r²SCAN, r²SCAN+SOC) used 42 vCPU-minutes.", "A calculation may also rest on runs that weren't added for it."]}}